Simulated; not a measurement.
{"formula": "Sb2Te", "space_group": "P-3m1", "property": "surface energy and work function", "of": {"face": "(0 1 -1 1)", "termination": "Te, with Sb at 0.41 Å beneath it as cut"}, "method": {"name": "r²SCAN+rVV10 on a slab", "program": "dft", "known_error": "In our r²SCAN tests, work functions were 0.2 eV too low on average and up to 0.7 (37 faces of 16 crystals), and five elements' mean surface energies within 21% of measurement; compounds' are untested."}, "notes": ["The surface stress is rough: in our test on one face of a metal, it went from 0.8 to 1.9 N/m with the mesh and the thickness.", "Layers, chains or molecules can stay where the learned potential left them, with forces under the limit, so the outer atoms' moves are unsure.", "The cut breaks 5.1 Sb–Te (3.01 to 3.17 Å) and 2.6 Sb–Sb (2.92 Å) bonds per nm², besides 5.1 Sb–Te (3.57 Å) and 1.3 Sb–Sb (3.41 Å) contacts, for the two new faces together.", "The slab is bare and stoichiometric. A learned potential (PET-OMat) chose its cut and starting positions, from which r²SCAN+rVV10 relaxed it, with its middle held. A reconstruction may have been missed, and no other thickness was tried.", "The values leave out spin–orbit coupling."], "caution": "The crystal's structure or ground state is in some doubt; see the notes after the results.", "values": {"surface_energy_J_per_m2": 0.47, "work_function_eV": 4.28, "tensile_surface_stress_averaged_over_directions_N_per_m": 0.4, "outer_atoms_move_out_from_slab_middle_A": {"Te": 0.01}}, "structure": {"cell": {"a": 4.31, "c": 17.788}, "sites": [["Sb", "2c", 0, 0, 0.3489], ["Sb", "2d", "1/3", "2/3", 0.11], ["Sb", "2d", "1/3", "2/3", 0.4344], ["Te", "1a", 0, 0, 0], ["Te", "2d", "1/3", "2/3", 0.7948]], "relaxed_in": "r²SCAN+rVV10", "starting_structure": "a calculated one from the Materials Project", "slab": {"atoms": 27, "thickness_A": 11.0, "surface_cell": {"a": 4.31, "b": 18.3, "gamma": 96.8}}}, "ground_state": {"method": "r²SCAN+rVV10", "program": "dft", "energy_above_hull_meV_per_atom": 5, "magnetic_order": "none"}, "notes_on_the_results": {"notes": ["Another cut of this face gives 0.5 J/m².", "The remaining notes are on the crystal's structure and ground state.", "The ground state's bands, in r²SCAN+rVV10, touch or overlap only slightly, and that functional can close a real gap."]}, "run_times": {"this_property": ["The learned potential PET-OMat, first guess at the structure, which DFT may not use (9 atoms): 11 s on 4 vCPUs (AMD EPYC).", "The learned potential PET-OMat, screening and relaxations of candidate slabs, 3 runs (at most 128 atoms): from 45 s (1 face) to 3.6 min (14 faces) on 16 vCPUs, summing to 5.5 min.", "r²SCAN+rVV10 relaxation in a fixed cell, 4 runs (cell with vacuum): from 51 s (9 atoms, 81 k-points, 4 steps) to 17 min (54 atoms, 10 k-points, 6 steps) on 16 vCPUs, summing to 40 min.", "r²SCAN+rVV10 single point (9 atoms, 169 k-points, cell with vacuum): 31 s on 4 vCPUs (AMD EPYC).", "r²SCAN+rVV10 single point, 7 runs: from 18 s (9 atoms, 676 k-points) to 11 min (54 atoms, 21 k-points, cell with vacuum) on 16 vCPUs, summing to 19 min.", "Together these used 17 vCPU-hours.", "These runs were for 4 cuts of its faces together."]}}